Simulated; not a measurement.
{"formula": "RbNbOBr4", "space_group": "C2", "property": "refractive index and optical absorption", "method": {"name": "r²SCAN+rVV10 by independent particles, moved to HSE06's gap, without excitons, local fields, phonons or spin–orbit coupling", "program": "dft", "known_error": "In our tests on 54 crystals with direct gaps over 1.2 eV, it missed the refractive index measured below the gap by 3% on average, while Abbe numbers were about a quarter too high, and absorption near the edge was often only half the measured."}, "notes": ["Local fields would lower the index and the absorption most for light polarised perpendicular to its layers. In our tests on four layered semiconductors, that index less the one within the layers was 0.2 to 0.6 too high, so a large birefringence may be half the real one, and a small one many times too small or of the wrong sign.", "The onsets share the error of HSE06's gap. In our tests on 25 oxides of early transition metals to which it gave 2 to 4 eV, HSE06 missed the measured gap, mostly an edge of absorption, by 0.4 eV on average, and was usually too wide.", "The remaining notes are on the crystal's structure and ground state.", "The gap of a halide in r²SCAN+rVV10 is typically 25 to 35% too narrow, by our tests."], "caution": "Some of these results are doubtful; see the notes after them.", "structure": {"cell": {"a": 13.089, "b": 4.034, "c": 7.834, "beta": 108.17}, "sites": [["Rb", "2a", 0, 0, 0], ["Nb", "2b", 0, 0.568, 0.5], ["O", "2b", 0, 0.0032, 0.5], ["Br", "4c", 0.142, 0.4947, 0.343], ["Br", "4c", 0.148, 0.4964, 0.8026]], "relaxed_in": "r²SCAN+rVV10", "starting_structure": "a calculated one, made by putting other elements into a structure from the Materials Project or the Crystallography Open Database and relaxing it with the learned potential PET-OMat"}, "values": {"refractive_index_at_long_wavelengths": 2.09, "electronic_permittivity": 4.36, "refractive_index_at_589_nm": 2.24, "refractive_index_at_589_nm_by_polarisation": {"along b": 2.02, "perpendicular to the ab plane": 2.29, "along a": 2.4}, "birefringence_at_long_wavelengths": 0.234, "birefringence_at_589_nm": 0.383, "abbe_number": 6.9, "onset_of_direct_absorption_at_1_per_μm_eV": 2.89, "onset_above_band_gap_eV": 0.02, "onset_of_direct_absorption_at_10_per_μm_eV": 2.97, "direct_absorption_at_589_nm_per_μm": 0, "efficiency_of_an_ideal_solar_cell_0.5_μm_thick_by_direct_absorption_percent": 5.9}, "ground_state": {"method": "r²SCAN+rVV10", "program": "dft", "energy_above_hull_meV_per_atom": 2, "magnetic_order": "none"}, "notes_on_the_results": {"notes": ["Every transition is moved up by 0.70 eV, which makes the least direct gap 2.89 eV, as in HSE06. That is also its band gap, to within 0.02 eV.", "The transition across r²SCAN+rVV10's least direct gap, at Γ, is weak: its Kane energy 2|p|²/m is 0.59 eV, as a mean over polarisations. The first transition at that point whose mean Kane energy is 1 eV or more lies 2.47 eV higher. But absorption is strong just above that gap, so the transition across the least direct gap doesn't describe the edge.", "Some polarisation reaches 1 per μm at 2.89 eV, and at 3.08 eV all of them do, a spread of 0.19 eV. The first polarisation lies at 8° from a and the last along b, 90° apart.", "Up to 10 eV, the mean ε₂, smoothed by 0.1 eV, has 5 peaks, of which the lowest in energy and the most prominent are 3.5 at 3.8 eV, 3.5 at 5.9 eV, 3.6 at 7.1 eV and 4.1 at 9.2 eV.", "Sunlight (AM1.5G) offers 2.6 mA/cm² above the band gap of 2.87 eV, of which a film 500 nm thick on a mirror, with no reflection at its front, absorbs 2.5. With only the radiative loss of a perfect absorber with that gap, a film's efficiency would be 5.9%.", "Spin–orbit coupling, which is left out, narrows the least direct gap by 0.14 eV, and may move the onsets by as much."]}, "run_times": {"this_property": ["HSE06 single point with band energies (7 atoms, 60 k-points, bands at 7 k-points): 28 s on 16 vCPUs (Intel Xeon).", "r²SCAN+rVV10 single point with independent-particle optics (7 atoms, 108 k-points, 69 bands, k·p interpolation between the k-points): 76 s on 4 vCPUs (Intel Xeon).", "r²SCAN+rVV10 single point with independent-particle optics (7 atoms, 108 k-points, 1 k-point for the optics, 19 empty bands): 45 s on 4 vCPUs (Intel Xeon).", "Together these used 16 vCPU-minutes."]}}